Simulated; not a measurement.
{"formula": "Sc3Fe2Ga6", "space_group": "Pnma", "property": "magnetic ground state among collinear orders", "method": {"name": "r²SCAN", "program": "dft", "known_error": "On metals of V to Ni other than oxides and halides in our tests, it told rightly whether a magnet has a net moment or is an antiferromagnet in 82 of 96, made strong magnets' net moments 14% too large on average, and gave moments to 13 of 22 that have no magnetic order. Its competing phases and elements may have used any of our builds. Put on one zero, their energies agreed within 0.13 meV per atom in nine of ten, but about one magnetic run in fifty ended in another state."}, "notes": ["The moments are spins alone, and a site's is that within a sphere whose radius is about 0.4 of its atom's shortest bond.", "A label such as Sc2 counts that element's sites, in the structure's order.", "r²SCAN puts the magnetic metals Cr, Fe and Co too low in energy beside many of their compounds, so one that has been made can seem unstable, most of all where that element is among its competing phases.", "Plain r²SCAN's moments in the antiferromagnetic metals that we tested were about right where the measured ones are large, but 1 to 2 μB too high where those are about 2 μB or less. Plain r²SCAN also gives moments, small or large, to many metals that have no magnetic order."], "caution": "Some of these results are doubtful; see the notes after them.", "values": {"magnetic_order": "antiferromagnetic", "kind_of_order_is_decided_in_this_method": true, "net_moment_μB_per_formula_unit": 0.0, "site_moments_μB": {"Sc2": [0.13, -0.13], "Fe1": [2.53, -2.53], "Fe2": [2.39, -2.39]}, "list_of_orders": [{"order": "spins opposed in none of the Fe1–Fe2 pairs at 2.53 Å, all of the Fe1–Fe1 pairs at 4.08 Å, all of the Fe2–Fe2 pairs at 5.16 Å and all at 6.98 Å", "energy_meV_per_magnetic_atom": -3.0}, {"order": "the ground state's order (spins opposed in none of the Fe1–Fe2 pairs at 2.53 Å, all of the Fe1–Fe1 pairs at 4.08 Å, half of the Fe2–Fe2 pairs at 5.16 Å and none at 6.98 Å)", "energy_meV_per_magnetic_atom": -2.5}, {"order": "parallel spins", "energy_meV_per_magnetic_atom": 0}, {"order": "spins opposed in all of the Fe1–Fe2 pairs at 2.53 Å, all of the Fe1–Fe1 pairs at 4.08 Å, none of the Fe2–Fe2 pairs at 5.16 Å and all at 6.98 Å", "energy_meV_per_magnetic_atom": 188}]}, "structure": {"cell": {"a": 8.031, "b": 8.429, "c": 10.507}, "sites": [["Sc", "4c", 0.0466, 0.25, 0.0675], ["Sc", "8d", 0.0693, 0.5533, 0.6415], ["Fe", "4c", 0.1441, 0.25, 0.7587], ["Fe", "4c", 0.1847, 0.25, 0.5235], ["Ga", "4c", 0.2217, 0.25, 0.2892], ["Ga", "4c", 0.3973, 0.25, 0.9161], ["Ga", "8d", 0.1086, 0.5892, 0.1529], ["Ga", "8d", 0.2048, 0.0049, 0.9146]], "relaxed_in": "r²SCAN", "starting_structure": "a measured one from the Crystallography Open Database"}, "ground_state": {"method": "r²SCAN", "program": "dft", "energy_above_hull_meV_per_atom": 31}, "notes_on_the_results": {"notes": ["By their coarse meshes of k-points, the list's energies can be several meV off.", "Spins are parallel out to 2.49 Å, and opposed in all of the Fe1–Fe1 pairs at 4.02 Å and in all of the Fe1–Fe2 pairs at 4.34 Å.", "This is the lowest state found from 59 collinear starts. The list's distances and energies, per Fe, are from rougher runs with fewer k-points, on the structure relaxed from parallel spins. With the two compared states relaxed and with the full k-points, this state lies 18.7 meV per Fe below parallel spins. The order that is lowest in the list has no final run to set against this one, so the pattern of the opposed spins is in doubt. The list leaves out further states, from +6.0 up.", "In its magnetic order, a distortion shifts atoms by up to 0.02 Å, which is averaged out in the structure that is given."]}}